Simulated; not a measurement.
{"formula": "C22H24N4NiO8", "space_group": "P-1", "property": "vacancy", "of": {"defect": "O vacancy", "site": ["O", "2i", 0.1618, 0.5339, 0.093], "charge": 0}, "method": {"name": "r²SCAN+rVV10 supercell, relaxed in a fixed cell", "program": "dft", "known_error": "In 25 pure metals the vacancy's energy was 0.3 eV from the measured one on average and up to 1.1 eV off, and O's in twelve oxides 0.8 eV and up to 1.9; no alloy or metallic compound was checked, and of magnetic compounds only two oxides, whose O vacancies were 0.3 and 0.9 eV too high."}, "notes": ["It is in a ferromagnetic supercell of 118 atoms that repeats every 9.3 Å.", "In the compound the chemical potential of O is at most its element's, and wherever it is lower, the vacancy costs less by as much.", "Only the neutral defect was calculated, though in a crystal with a gap a charged one may cost less.", "An element's sites are numbered in the order in which the structure lists them.", "The remaining notes are on the crystal's structure and ground state.", "Without a U, the gap in r²SCAN+rVV10 of a compound with moments on an open d shell can be several times too narrow.", "r²SCAN+rVV10 can choose the wrong magnetic order, or give one to a crystal that really has none."], "caution": "The crystal's structure or ground state is in some doubt; see the notes after the results.", "structure": {"cell": {"a": 7.281, "b": 8.832, "c": 9.171, "alpha": 78.99, "beta": 80, "gamma": 69.93}, "sites": [["N", "2i", 0.1453, 0.9513, 0.7916], ["N", "2i", 0.2946, 0.7902, 0.6168], ["H", "2i", 0.0438, 0.297, 0.7051], ["H", "2i", 0.0495, 0.5988, 0.0398], ["H", "2i", 0.1147, 0.4118, 0.44], ["H", "2i", 0.2305, 0.6936, 0.8441], ["H", "2i", 0.2154, 0.7088, 0.1018], ["H", "2i", 0.2352, 0.4378, 0.0428], ["H", "2i", 0.2717, 0.2355, 0.2478], ["H", "2i", 0.2797, 0.7284, 0.3464], ["H", "2i", 0.3692, 0.8007, 0.0687], ["H", "2i", 0.3711, 0.9352, 0.3101], ["H", "2i", 0.3866, 0.0507, 0.9081], ["H", "2i", 0.4596, 0.4744, 0.2444], ["Ni", "1a", 0, 0, 0], ["C", "2i", 0.1131, 0.218, 0.6204], ["C", "2i", 0.153, 0.2813, 0.4724], ["C", "2i", 0.1647, 0.0491, 0.6557], ["C", "2i", 0.2243, 0.8006, 0.763], ["C", "2i", 0.2441, 0.1805, 0.362], ["C", "2i", 0.2573, 0.949, 0.5436], ["C", "2i", 0.2994, 0.1621, 0.9579], ["C", "2i", 0.2994, 0.0123, 0.3956], ["C", "2i", 0.3785, 0.63, 0.4129], ["C", "2i", 0.3976, 0.6435, 0.5577], ["C", "2i", 0.481, 0.4864, 0.3551], ["O", "2i", 0.1197, 0.1815, 0.9985], ["O", "2i", 0.1618, 0.5339, 0.093], ["O", "2i", 0.2276, 0.8166, 0.1009], ["O", "2i", 0.3854, 0.2593, 0.9701]], "relaxed_in": "r²SCAN+rVV10", "starting_structure": "a measured one from the Crystallography Open Database"}, "values": {"formation_energy_with_its_atom_put_in_its_element_eV": 3.41, "the_same_with_no_atom_moved_eV": 6.38, "element_as": "O₂ molecules", "change_of_net_moment_muB": 0.0}, "ground_state": {"method": "r²SCAN+rVV10", "program": "dft", "energy_above_hull_meV_per_atom": 154, "magnetic_order": "ferromagnetic", "kind_of_order_is_decided_in_this_method": false}, "notes_on_the_results": {"notes": ["Of the sites that DFT relaxed, the cheapest is O2.", "Relaxing moves the nearest atoms: 2 H by 0.39 Å inwards on average. The distances that shorten by 0.4 Å or more, to under 3.6 Å, are 1 H–H from 1.59 to 0.75 Å, 1 C–H from 4.25 to 3.53 Å, 2 H–H from 3.45 to 2.84 Å, 1 H–H from 3.77 to 3.07 Å and 2 H–H from 3.56 to 3.12 Å.", "The crystal's gap in r²SCAN+rVV10 is 3.23 eV, and the vacancy leaves no level deep in it, and no free electrons or holes. Its filled levels lie in the valence band or near it, so any electrons that it frees lie that low, which doesn't rule out a deep donor.", "A learned potential (PET-OMat) finds the crystal itself ready to distort, which may be its own error, so DFT started from the undistorted crystal. Other minima weren't looked for, and one may be lower. Also relaxed: O3, 0.29 eV higher (its largest move is H's 0.88 Å and its shortest new contact is H–H at 0.76 Å); O1, 1.24 eV higher (its largest move is O's 1.08 Å, its shortest new contact is H–O at 1.86 Å and its highest filled level lies about 1.4 eV above the valence band); O4, 1.72 eV higher (its largest move is O's 0.63 Å and its highest filled level lies about 0.9 eV above the valence band).", "The remaining notes are on the crystal's structure and ground state.", "Its volume ends 5% smaller than in the measured structure from which it began. The calculation leaves out thermal and zero-point expansion.", "The magnetic order is undecided, since the lowest states are too close to rank with confidence. The spins lie 7.3 Å or more apart and hardly couple, so they would be paramagnetic at all but the lowest temperatures."]}, "run_times": {"this_property": ["The learned potential PET-OMat, relaxations of a supercell with a vacancy (117 atoms, 4 defect positions): 3.1 min on 16 vCPUs (Intel Xeon).", "r²SCAN+rVV10 relaxation in a fixed cell, 5 runs (8 k-points, spin-polarised): from 64 s (118 atoms, 7 steps) to 1.8 min (117 atoms, 13 steps) on 16 vCPUs (AMD EPYC), summing to 7.5 min.", "r²SCAN+rVV10 single point, 4 runs (spin-polarised): from 15 s (59 atoms, 16 k-points) to 66 s (117 atoms, 18 k-points) on 16 vCPUs (AMD EPYC), summing to 2.3 min.", "Together these used 3.4 vCPU-hours.", "Its runs, timed or not, include those on the perfect crystal, but not any shared ones behind its element's energy."]}}